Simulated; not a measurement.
{"formula": "KTlF3", "space_group": "P-1", "property": "band gap", "method": {"name": "HSE06, without phonons or spin–orbit coupling, but for the values that name the coupling", "program": "dft", "known_error": "In our tests on 150 semiconductors to which it gave 1 to 4 eV, HSE06 missed the measured gap by 0.3 eV on average, and was up to about 1 eV too narrow in ionic ones."}, "notes": ["The change that spin–orbit coupling makes to the gap is from HSE06 made self-consistent with it.", "Coordinates of k are in the reciprocal axes of the conventional cell.", "The remaining notes are on the crystal's structure and ground state.", "The crystal's structure is within 0.1 Å of space group C2/m."], "caution": "The crystal's structure or ground state is in some doubt; see the notes after the results.", "structure": {"cell": {"a": 6.371, "b": 6.646, "c": 6.445, "alpha": 61.09, "beta": 59.76, "gamma": 60.46}, "sites": [["K", "2i", 0.2298, 0.2803, 0.246], ["Tl", "1a", 0, 0, 0], ["Tl", "1h", 0.5, 0.5, 0.5], ["F", "2i", 0.2026, 0.6394, 0.3447], ["F", "2i", 0.2043, 0.6373, 0.8143], ["F", "2i", 0.4209, 0.1566, 0.7092]], "relaxed_in": "r²SCAN", "starting_structure": "a calculated one from the Open Quantum Materials Database"}, "values": {"band_gap_eV": 3.8, "gap_type": "indirect", "valence_top_at": "zone-boundary point k = (0.5, 0, 0.5)", "conduction_bottom_at": "zone-boundary point k = (0, 0.5, 0)", "least_direct_gap_eV": 4.21, "least_direct_gap_at": "zone-boundary point k = (0, 0.5, 0)", "band_gap_with_spin_orbit_eV": 3.77, "least_direct_gap_with_spin_orbit_eV": 4.19}, "ground_state": {"method": "r²SCAN", "program": "dft", "energy_above_hull_meV_per_atom": 39, "band_gap_eV": 2.99, "band_gap_with_spin_orbit_eV": 2.96, "magnetic_order": "none"}, "notes_on_the_results": {"notes": ["The remaining notes are on the crystal's structure and ground state.", "Another structure of this formula, one from Alexandria in space group C2/c, lies 8 meV per atom below the crystal."]}, "run_times": {"this_property": ["HSE06 single point with band energies, 2 runs (10 atoms): 9 s (3×3×3 k-mesh, bands at 2 k-points) and 17 s (60 k-points, bands at 9 k-points) on 16 vCPUs (Intel Xeon).", "HSE06+SOC single point with band energies (10 atoms, 3×3×3 k-mesh, bands at 2 k-points): 78 s on 16 vCPUs (Intel Xeon).", "Together these used 28 vCPU-minutes."]}}